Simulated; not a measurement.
{"formula": "YBi12O20", "space_group": "I23", "property": "surface energy and work function", "of": {"face": "(1 1 1)", "terminations": ["3 O, with 3 Bi at 0.12 Å, 3 O at 0.20 Å and 3 O at 0.42 Å beneath it as cut", "Bi3O7, with 3 O at 0.14 Å beneath it as cut"]}, "method": {"name": "r²SCAN on a slab", "program": "dft", "known_error": "In our r²SCAN tests, work functions were 0.2 eV too low on average and up to 0.7 (37 faces of 16 crystals), and five elements' mean surface energies within 21% of measurement; compounds' are untested."}, "notes": ["The surface stress is rough: in our test on one face of a metal, it went from 0.8 to 1.9 N/m with the mesh and the thickness.", "The cut breaks 10.0 Bi–O (2.27 to 2.57 Å) and 1.1 Y–O (2.18 to 2.98 Å) bonds per nm², for the two new faces together.", "The slab's two sides differ, so its energy and stress are their means, and any pair of numbers is in the order of the terminations.", "The slab is bare and stoichiometric. A learned potential (PET-OMat) chose its cut and starting positions, from which r²SCAN relaxed it, with its middle held. A reconstruction may have been missed, and no other thickness was tried.", "The values leave out spin–orbit coupling."], "caution": "The crystal's structure or ground state is in some doubt; see the notes after the results.", "values": {"mean_surface_energy_J_per_m2": 0.45, "work_function_eV": [5.44, 5.51], "mean_tensile_surface_stress_averaged_over_directions_N_per_m": 0.3, "outer_atoms_move_out_from_slab_middle_A": [{"O": -0.17}, {"O": {"least": -0.13, "greatest": 0.08}, "Bi": -0.12}]}, "structure": {"cell": {"a": 10.213}, "sites": [["Y", "2a", 0, 0, 0], ["Bi", "24f", 0.0043, 0.1742, 0.3176], ["O", "8c", 0.1683, 0.1683, 0.1683], ["O", "8c", 0.3768, 0.3768, 0.3768], ["O", "24f", 0.0144, 0.3653, 0.7458]], "relaxed_in": "r²SCAN", "starting_structure": "a calculated one from the Materials Project", "slab": {"atoms": 132, "thickness_A": 11.8, "surface_cell": {"a": 14.44, "b": 14.44, "gamma": 60.0}}}, "ground_state": {"method": "r²SCAN", "program": "dft", "energy_above_hull_meV_per_atom": 60, "magnetic_order": "none"}, "notes_on_the_results": {"notes": ["Relaxing forms new Bi–O bonds of 2.27 Å in place of severed ones.", "Another cut of this face gives 0.35 J/m², as the mean of its two sides.", "The remaining notes are on the crystal's structure and ground state.", "The ground state's Fermi level lies about 0.1 eV below a gap of about 2.4 eV, with 1 hole between them for every 33 atoms. A functional without exact exchange, or a high symmetry, can spread out a carrier that the real crystal traps."]}, "run_times": {"this_property": ["The learned potential PET-OMat, first guess at the structure, which DFT may not use (33 atoms): 12 s on 4 vCPUs (AMD EPYC).", "The learned potential PET-OMat, screening and relaxations of candidate slabs, 4 runs: from 2.0 min (at most 112 atoms, 3 faces) to 7.9 min (at most 200 atoms, 6 faces) on 16 vCPUs, summing to 14 min.", "r²SCAN relaxation in a fixed cell, 2 runs (132 atoms, 9 k-points, cell with vacuum): 9 s (7 steps) and 25 s (15 steps) on one H100 GPU.", "r²SCAN single point, 2 runs (132 atoms, 16 k-points, cell with vacuum): 2.4 to 8.8 min each on 16 vCPUs (AMD EPYC).", "r²SCAN single point, 2 runs (33 atoms): 8 s (352 k-points) and 10 s (441 k-points) on one H100 GPU.", "r²SCAN single point with band energies (132 atoms, 16 k-points, bands at 14 k-points, cell with vacuum): 17 s on one H100 GPU.", "r²SCAN relaxation in a fixed cell, 2 runs (66 atoms, cell with vacuum): 1.9 min (16 k-points, 8 steps) and 2.9 min (25 k-points, 12 steps) on 16 vCPUs (AMD EPYC).", "r²SCAN single point, 3 runs: from 75 s (66 atoms, 36 k-points, cell with vacuum) to 3.7 min (66 atoms, 49 k-points, cell with vacuum) on 16 vCPUs, summing to 7.6 min.", "Together these used 10 vCPU-hours and 70 s of an H100.", "These runs were for 4 cuts of its faces together."]}}